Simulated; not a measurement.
{"formula": "LaIrAl2", "space_group": "R-3m", "property": "Mössbauer parameters", "of": {"nucleus": "193Ir"}, "method": {"name": "r²SCAN", "program": "dft", "known_error": "These runs use's own PAW data, which differ from the ground state's."}, "notes": ["Spin–orbit coupling is left out, which can move the gradients at and beside Ir. In our tests it moved some heavy elements' by next to nothing, and Bi's in Bi₂Se₃ by over half."], "structure": {"cell": {"a": 4.244, "c": 16.545}, "sites": [["La", "3a", 0, 0, 0], ["Ir", "3b", 0, 0, 0.5], ["Al", "6c", 0, 0, 0.2024]], "relaxed_in": "r²SCAN", "starting_structure": "a calculated one from the Alexandria database"}, "values": {"sites": {"Ir": {"isomer_shift_mm_per_s": 0.8, "quadrupole_splitting_mm_per_s": 0.7, "Vzz_1e21_V_per_m2": 4.55, "asymmetry": 0, "Vzz_axis": "along c"}}}, "ground_state": {"method": "r²SCAN", "program": "dft", "energy_above_hull_meV_per_atom": 78, "magnetic_order": "none"}, "notes_on_the_results": {"notes": ["The parameters are for atoms at rest. Velocities are for the γ ray of 73 keV. The splitting has the sign of eQVzz, for the ground level's tabulated quadrupole moment Q of +751 mb (Stone, IAEA, INDC(NDS)-0833, 2021).", "By Löwdin's projections in the DFT code, Ir's d orbitals hold 8.17 electrons, and dxy + dx²−y² − (dxz + dyz)/2 − dz² is −0.01, with z along the axis of Vzz. These counts move charge from anions to cations, so they compare only between sites with like neighbours, and to about 0.03 electron. A positive imbalance makes Vzz more positive, but uneven p orbitals, which aren't counted, often outweigh it.", "The isomer shift is against Ir metal, from the density at the nucleus by a straight line that is fitted to the measured shifts of 7 sites. So few sites make the known error itself unsure, and five of them are complex ions, which we calculated in salts of our own choice.", "The remaining notes are on the crystal's structure and ground state.", "The crystal lies 78 meV per atom above another structure of this formula, one built by analogy with a form of LaIrIn₂, in space group Cmcm."]}, "run_times": {"this_property": ["r²SCAN single point with electric field gradients (4 atoms, 12,544 k-points): 65 s on 4 vCPUs (Intel Xeon).", "r²SCAN single point with electric field gradients on a coarser k-mesh as a check (4 atoms, 5,324 k-points): 74 s on 4 vCPUs (Intel Xeon).", "r²SCAN single point (4 atoms, 2,560 k-points): 26 s on 4 vCPUs (Intel Xeon).", "Together these used 11 vCPU-minutes."]}}